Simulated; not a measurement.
{"formula": "MgP4", "space_group": "P2_1/c", "property": "point defect", "of": {"defect": "Se on P's site", "site": ["P", "4e", 0.2536, 0.206, 0.7536]}, "method": {"name": "r²SCAN supercell at one k-point, searched from several starting structures in PBEsol, corrected for its size, and set against HSE06's band edges", "program": "VASP 6.6.1, with our DFT code for the band edges and the permittivity, and pydefect 0.10.1 for the correction"}, "notes": ["Charges from +1 to −1 were calculated, in a supercell of 50 atoms whose images lie 9.8 Å apart. There, at one mean-value k-point, away from Γ, VASP relaxed twelve defect structures with PBEsol, and then, with r²SCAN, the best at each charge that the defect held. A relaxation stops, often at its first step in the second functional, once it is predicted to gain under 4 meV more in the first or 8 meV in the second, and that gain is counted. One that runs out of steps may have up to 50 meV left. The size correction (after Kumagai and Oba) uses a static permittivity of 10.6 to 13.1 by axis. Of two sites it is on the one that is lowest at a charge of +1, by 0.76 eV in PBEsol. Its other charges were started only there, and on another site its levels may differ.", "Only the nearest neighbours are listed, so longer bonds may be left out."], "structure": {"cell": {"a": 5.176, "b": 5.104, "c": 7.56, "beta": 98.76}, "sites": [["Mg", "2a", 0, 0, 0], ["P", "4e", 0.2536, 0.206, 0.7536], ["P", "4e", 0.3975, 0.6086, 0.0994]], "relaxed_in": "r²SCAN", "starting_structure": "a measured one from the Crystallography Open Database"}, "values": {"host_band_gap_eV": 1.2, "stable_charges": [1, 0], "transition_levels": [{"charges": "+1/0", "above_valence_band_eV": 1.06, "below_conduction_band_eV": 0.14}], "formation_energy_with_fermi_level_at_valence_band_top_eV": {"+1": 0.54, "0": 1.6, "-1": 2.88}, "formation_energy_with_fermi_level_in_mid_gap_eV": 1.14, "growth_for_these_energies": {"favours_the_defect": "most", "chemical_potentials_from_elements_at_0_K_eV": {"Se": -0.95, "P": 0.0}, "in_equilibrium_with": ["elemental P", "solid MgSe from the Materials Project"]}, "unpaired_electrons": {"+1": 0, "0": 1}}, "ground_state": {"method": "r²SCAN", "program": "our DFT code", "energy_above_hull_meV_per_atom": 0, "magnetic_order": "none"}, "notes_on_the_results": {"notes": ["Aligned by the mean electrostatic potential, HSE06's valence-band top lies 0.30 eV below r²SCAN's, and its conduction-band bottom 0.13 eV above r²SCAN's, whose gap is 0.78 eV with the supercell's settings. Unless it is said below, a deep level stays put while those edges move, so its depth changes by that edge's shift.", "No negative state was found to be stable in the gap (though the crossing (0/−1) lies only 0.07 eV inside the conduction band).", "At a charge of +1, it has 2 P at 2.31 to 2.33 Å and 2 Mg at 2.73 to 2.77 Å, where P had 2 P at 2.18 Å and 2 Mg at 2.62 to 2.65 Å. At a charge of 0, with one unpaired electron and 71% of the atoms' spin on one P and one Se, it has 2 P at 2.28 to 2.67 Å and 2 Mg at 2.62 to 2.70 Å, where P had 2 P at 2.18 Å and 2 Mg at 2.62 to 2.65 Å.", "At a charge of −1 the extra electrons spread widely from each of the search's usual starting structures that settled in PBEsol, whose conduction band lies too low. So four distorted starting structures were relaxed again at a k-point where that band lies 0.14 eV higher. The lowest structure that kept those electrons localised was relaxed in r²SCAN at the usual k-point, and kept them there too.", "The remaining notes are on the crystal's structure and ground state.", "At its size, the gap in r²SCAN is typically 20 to 40% too narrow, by our tests, and can be under half the real one."], "on_the_method": {"known_error": "Twenty donors' levels were 0.15 eV from measured ones on average, but the seven deeper than 0.1 eV were 0.4 off and the worst 1.4; formation energies were 0.5 eV off for Schottky and Frenkel pairs, nearly all in halides, and a like calculation of neutral oxygen vacancies was 0.8 eV off."}}, "run_times": {"this_property": ["Our DFT code, r²SCAN single point (10 atoms, 48 k-points): 5 s on 4 vCPUs (Intel Xeon 6975P-C).", "Our DFT code, HSE06 single point with band energies (10 atoms, 90 k-points, bands at 1 k-point): 37 s on 16 vCPUs (Intel Xeon).", "Our DFT code, r²SCAN single point with band energies (10 atoms, 96 k-points, bands at 4 k-points): 9 s on 4 vCPUs (Intel Xeon).", "Our DFT code, r²SCAN DFPT Γ-point phonons, permittivity and Born charges with their ground state (10 atoms, 120 k-points, further k-points of its own for the field's response): 48 s on 16 vCPUs (AMD EPYC).", "pydefect, finite-size charge corrections, 12 runs: 2 to 3 s each on 4 vCPUs (AMD EPYC), summing to 29 s.", "Its runs, timed or not, include those on the perfect crystal, and any on an element, but not those behind its hull of competing phases."]}}